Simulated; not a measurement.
{"formula": "Ba2AgZn3Al4", "space_group": "P-4m2", "property": "electric field gradients and quadrupole couplings", "method": {"name": "r²SCAN", "program": "dft", "known_error": "In our tests on 74 crystals, 83 quadrupole couplings of various elements lay typically 10% from the measured ones, and within 25% four times in five, though small ones can be far off."}, "notes": ["The gradients are for atoms at rest. Vzz is the tensor's principal value of largest size. A coupling is the size of eQVzz/h, for the isotope's tabulated quadrupole moment Q (Stone, IAEA, INDC(NDS)-0833, 2021). A site's number counts its element's sites in the structure's order."], "caution": "Some of these results are doubtful; see the notes after them.", "structure": {"cell": {"a": 4.535, "c": 11.092}, "sites": [["Ba", "2g", 0, 0.5, 0.2498], ["Ag", "1a", 0, 0, 0], ["Zn", "1b", 0.5, 0.5, 0], ["Zn", "2g", 0, 0.5, 0.629], ["Al", "1c", 0.5, 0.5, 0.5], ["Al", "1d", 0, 0, 0.5], ["Al", "2g", 0, 0.5, 0.8778]], "relaxed_in": "r²SCAN", "starting_structure": "a calculated one from the Alexandria database"}, "values": {"sites": {"Ba": {"Vzz_1e21_V_per_m2": 2.4, "asymmetry": 0.33, "isotope": "137Ba", "quadrupole_coupling_size_MHz": 13.7, "highest_NQR_line_MHz": 6.98}, "Ag": {"Vzz_1e21_V_per_m2": null}, "Zn1": {"Vzz_1e21_V_per_m2": -1.41, "asymmetry": 0.0, "isotope": "67Zn", "quadrupole_coupling_size_MHz": 4.15, "highest_NQR_line_MHz": 1.24}, "Zn2": {"Vzz_1e21_V_per_m2": 0.61, "asymmetry": 0.34, "isotope": "67Zn", "quadrupole_coupling_size_MHz": 1.81, "highest_NQR_line_MHz": 0.53}, "Al1": {"Vzz_1e21_V_per_m2": -1.59, "asymmetry": 0.0, "Vzz_axis": "along c", "isotope": "27Al", "quadrupole_coupling_size_MHz": 5.63, "highest_NQR_line_MHz": 1.69}, "Al2": {"Vzz_1e21_V_per_m2": -1.4, "asymmetry": 0.0, "Vzz_axis": "along c", "isotope": "27Al", "quadrupole_coupling_size_MHz": 4.95, "highest_NQR_line_MHz": 1.48}, "Al3": {"Vzz_1e21_V_per_m2": 0.53, "asymmetry": 0.95, "Vzz_axis": "along c (towards a neighbouring Zn)", "isotope": "27Al", "quadrupole_coupling_size_MHz": 1.88, "highest_NQR_line_MHz": 0.5}}}, "ground_state": {"method": "r²SCAN", "program": "dft", "energy_above_hull_meV_per_atom": 52, "magnetic_order": "none"}, "notes_on_the_results": {"notes": ["In 10²¹ V/m², Vzz comes out as +0.78 (asymmetry 0.00) at Ag. That isn't given as a value, since it changes much with the k-points.", "At Al3, a coarser mesh of k-points changes the gradient by 5%.", "By Löwdin's projections, Al1's p orbital along the axis of Vzz holds 0.94 electrons, and the two across it 0.79 each on average; Al2's p orbital along the axis of Vzz holds 0.93 electrons, and the two across it 0.79 each on average; Al3's p orbital along the axis of Vzz holds 0.87 electrons, and the two across it 0.88 each on average. These counts move charge from anions to cations, so they compare only between sites with like neighbours, and to about 0.03 electron. In our tests an imbalance of under 0.2 electron followed the gradient poorly.", "At Ba, Zn1 and Zn2, a coarser mesh of k-points may change the gradient by up to a quarter, or by 0.04 × 10²¹ V/m² where it is small.", "Where the asymmetry is near 1, Vzz's sign and axis say little."]}, "run_times": {"this_property": ["r²SCAN single point with electric field gradients (10 atoms, 1,620 k-points): 22 s on 16 vCPUs (AMD EPYC).", "r²SCAN single point with electric field gradients (10 atoms, 784 k-points): 37 s on 4 vCPUs (AMD EPYC).", "r²SCAN single point (10 atoms, 384 k-points): 32 s on 4 vCPUs (AMD EPYC).", "Together these used 10 vCPU-minutes."]}}